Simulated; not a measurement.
{"formula": "Sc2IrAl8", "space_group": "P4/mmm", "property": "optical response and colour of a metal", "method": {"name": "r²SCAN", "program": "dft", "known_error": "In our tests on 21 metals, its reflectance near 633 nm missed the measured one by 4 percentage points in the median, but by 19 to 28 in copper, TiN and AuAl₂, and in an earlier test by 38 in VN."}, "notes": ["The spectrum is that of independent particles, without local fields or spin–orbit coupling. The free electrons' damping isn't calculated, but taken as 0.1 eV. The transitions between bands are smeared by 0.1 eV, and their lifetimes, which would smooth peaks and dips, are left out.", "A reflectance is a flat surface's at normal incidence, and the colour is that of its mirror reflection in daylight. They and ε are means over polarisations. The film is free-standing and has that mean ε, and the sunlight is AM1.5G. The sphere is far smaller than the wavelength, and a value for a range is a mean over photon energy. The dip is the lowest clear local minimum from 390 to 750 nm, and its place is only rough.", "The lowest plasmon is taken as the first energy at which ε₁ rises through zero with an ε₂ under 2, or under 5 if that zero is sharp. The strongest peak of energy loss can lie far higher. Over 8 eV ε₁ often grazes zero, so the plasmon can be many eV wide, and another zero could have counted. Its energy hasn't been tested against measurement."], "structure": {"cell": {"a": 4.166, "c": 10.824}, "sites": [["Sc", "2g", 0, 0, 0.3122], ["Ir", "1a", 0, 0, 0], ["Al", "2e", 0, 0.5, 0.5], ["Al", "2h", 0.5, 0.5, 0.31], ["Al", "4i", 0, 0.5, 0.1269]], "relaxed_in": "r²SCAN", "starting_structure": "a calculated one from the Alexandria database"}, "values": {"unscreened_plasma_energy_of_free_electrons_eV": 4.55, "least_unscreened_plasma_energy_over_polarisations_eV": 3.3, "polarisation_of_plasmon_and_onset": "across c", "lowest_plasmon_eV": 16.43, "interband_onset_eV": null, "reflectance_percent": {"450 nm": 58, "550 nm": 56, "633 nm": 56, "650 nm": 55}, "permittivity_at_633_nm": {"ε1": 3.6, "ε2": 26}, "dip_in_reflectance": {"wavelength_nm": 700, "reflectance_percent": 54}, "interband_ε2": {"0.5 eV": 33, "0.75 eV": 26, "1 eV": 26, "1.25 eV": 35, "1.5 eV": 26, "2 eV": 26, "3 eV": 16, "5 eV": 12}, "colour_CIELAB": {"L*": 80, "a*": 1, "b*": -1, "C*": 2}, "sunlight_absorbed_by_an_opaque_piece_percent": 42, "daylight_through_a_10_nm_film_percent": 18, "width_of_hyperbolic_range_eV": 0.0, "absorption_of_a_small_sphere_in_water_um2_per_um3": {"400 to 700 nm": 12, "700 to 1350 nm": 4.9}, "mean_interband_ε2_from_800_to_2500_nm": 29}, "ground_state": {"method": "r²SCAN", "program": "dft", "energy_above_hull_meV_per_atom": 7, "magnetic_order": "none"}, "notes_on_the_results": {"notes": ["The free electrons' plasma energy is 4.55 eV (5.1 across c and 3.3 along c). The plasmon is given for light polarised across c, where the crystal conducts best. That polarisation's ε₁ first rises through zero at 0.96 eV, but with an ε₂ of 26 that is too damped to count as a plasmon. The lowest zero that is sharp, or has little loss, is the plasmon at 16.43 eV.", "Up to 8 eV, the mean ε₂ of the transitions between bands has a local peak of 35 at 1.3 eV. For light polarised across c, the ε₂ of the transitions between bands is already over 1 at 0.3 eV, the lowest energy that is looked at, so no onset is given. A clear window, in which it stays under 1 just above the plasmon, is looked for only where the plasmon lies under 5 eV.", "At 633 nm, depending on the polarisation, it reflects 57% across c and 53% along c, a contrast of 5 points by the unrounded values.", "The absorption of a small sphere of it in water has no strong, clear peak between 0.5 and 5 eV, but rises to 46 μm² per μm³ by 5 eV. The sphere's plasmon needs ε₁ near −3.5 and a small ε₂.", "From 2.05 eV to 2.47 eV, ε₁ is negative for one polarisation and positive for another, and that is the widest of several such stretches. But to count as hyperbolic it has to be larger in size than ε₂ in both, and no such range is 0.05 eV wide. Within that stretch it comes nearest at 2.36 eV, where ε is −1.9 + 21i across c and 4.7 + 26i along c."]}, "run_times": {"this_property": ["r²SCAN single point with independent-particle optics (11 atoms, 324 k-points, 71 empty bands): 9.8 min on 4 vCPUs (AMD EPYC)."]}}